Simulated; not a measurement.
{"series": "Ions by the loss of SiH3 from Ga(SiH3)ₙ, in the gas", "what_changes": "the number of SiH3 ligands, n", "about": "These values are gathered from the members' own records, and the series may have further members that aren't given here. A pair of members is compared in the methods that have both. The methods disagree on it if two put it in opposite orders, each by more than any stated margin, and it's otherwise too close to tell if one is within that margin. Signs are counted likewise. A percentage is null where the mean size is within the margin. Agreement between methods doesn't show that they're right.", "quantities": [{"quantity": "the threshold at 0 K of dissociative attachment, with the electron on what is lost, in eV", "methods_and_checks": ["A threshold is the least energy that an electron has to bring for the parts at rest, with no barrier or resonance calculated, and a negative one means that the step gives out energy. Single points in PySCF, in a triple-zeta basis with diffuse functions (quadruple zeta for CCSD(T)), on ωB97X-D3(BJ) structures, with a shared spin–orbit shift and, unless the value is vertical, zero-point energy. A member may never have been made. Each ion has the lowest form that any start reached. Other isomers weren't searched for, and may lie lower. Thresholds of attachment aren't checked against measurements."], "members": [{"member": "e⁻ + Ga(SiH3) → Ga + SiH3⁻", "ωB97M-V": 0.82, "PBE0-D3(BJ)": 0.92, "r²SCAN-D4": 0.86, "B2GP-PLYP-D3(BJ)": 1.02, "CCSD(T)": 0.87}, {"member": "e⁻ + Ga(SiH3)2 → Ga(SiH3) + SiH3⁻", "ωB97M-V": -0.02, "PBE0-D3(BJ)": 0.2, "r²SCAN-D4": 0.29, "B2GP-PLYP-D3(BJ)": 0.24, "CCSD(T)": 0.04}, {"member": "e⁻ + Ga(SiH3)3 → Ga(SiH3)2 + SiH3⁻", "ωB97M-V": 1.39, "PBE0-D3(BJ)": 1.44, "r²SCAN-D4": 1.39, "B2GP-PLYP-D3(BJ)": 1.57, "CCSD(T)": 1.46}], "agreement": {"margin": 0.05, "all methods": {"on_each_member's_sign": {"agree": 2, "disagree": 0, "too_close_to_tell": 1}, "on_each_pair's_order": {"agree": 3, "disagree": 0}}, "PBE0-D3(BJ) against ωB97M-V": {"on_each_member's_sign": {"agree": 2, "disagree": 0, "too_close_to_tell": 1}, "on_each_pair's_order": {"agree": 3, "disagree": 0}, "mean_difference": 0.123, "mean_absolute_difference_as_percent_of_the_mean_size": 16.6, "mean_absolute_difference_in_changes_between_members_as_percent_of_their_mean_size": 12.1}, "r²SCAN-D4 against ωB97M-V": {"on_each_member's_sign": {"agree": 2, "disagree": 0, "too_close_to_tell": 1}, "on_each_pair's_order": {"agree": 3, "disagree": 0}, "mean_difference": 0.117, "mean_absolute_difference_as_percent_of_the_mean_size": 15.7, "mean_absolute_difference_in_changes_between_members_as_percent_of_their_mean_size": 22.0}, "B2GP-PLYP-D3(BJ) against ωB97M-V": {"on_each_member's_sign": {"agree": 2, "disagree": 0, "too_close_to_tell": 1}, "on_each_pair's_order": {"agree": 3, "disagree": 0}, "mean_difference": 0.213, "mean_absolute_difference_as_percent_of_the_mean_size": 28.7, "mean_absolute_difference_in_changes_between_members_as_percent_of_their_mean_size": 5.7}, "CCSD(T) against ωB97M-V": {"on_each_member's_sign": {"agree": 2, "disagree": 0, "too_close_to_tell": 1}, "on_each_pair's_order": {"agree": 3, "disagree": 0}, "mean_difference": 0.06, "mean_absolute_difference_as_percent_of_the_mean_size": 8.1, "mean_absolute_difference_in_changes_between_members_as_percent_of_their_mean_size": 1.4}}}, {"quantity": "the threshold at 0 K of dissociative ionisation, in eV", "methods_and_checks": ["A threshold is the least energy that an electron has to bring for the parts at rest, with no barrier or resonance calculated, and a negative one means that the step gives out energy. Single points in PySCF, in a triple-zeta basis with diffuse functions (quadruple zeta for CCSD(T)), on ωB97X-D3(BJ) structures, with a shared spin–orbit shift and, unless the value is vertical, zero-point energy. A member may never have been made. Each ion has the lowest form that any start reached. Other isomers weren't searched for, and may lie lower. The check that follows covers only the members that are marked as within it. On 16 measured thresholds of dissociative ionisation (of halomethanes, three hydrides and three carbonyls), ωB97M-V is off by a mean of 0.25 eV (2.1%), which passes the limit of 3% that was set beforehand, as do its trends."], "members": [{"member": "e⁻ + Ga(SiH3) → Ga⁺ + SiH3 + 2 e⁻", "ωB97M-V": 8.18, "PBE0-D3(BJ)": 8.27, "r²SCAN-D4": 8.3, "B2GP-PLYP-D3(BJ)": 8.21, "CCSD(T)": 8.22}, {"member": "e⁻ + Ga(SiH3)2 → Ga(SiH3)⁺ + SiH3 + 2 e⁻", "ωB97M-V": 8.82, "PBE0-D3(BJ)": 8.85, "r²SCAN-D4": 8.9, "B2GP-PLYP-D3(BJ)": 8.79, "CCSD(T)": 8.86}, {"member": "e⁻ + Ga(SiH3)3 → Ga(SiH3)2⁺ + SiH3 + 2 e⁻", "ωB97M-V": 9.0, "PBE0-D3(BJ)": 9.0, "r²SCAN-D4": 9.02, "B2GP-PLYP-D3(BJ)": 8.95, "CCSD(T)": 9.06}], "agreement": {"margin": 0.05, "all methods": {"on_each_member's_sign": {"agree": 3, "disagree": 0}, "on_each_pair's_order": {"agree": 3, "disagree": 0}}, "PBE0-D3(BJ) against ωB97M-V": {"on_each_member's_sign": {"agree": 3, "disagree": 0}, "on_each_pair's_order": {"agree": 3, "disagree": 0}, "mean_difference": 0.04, "mean_absolute_difference_as_percent_of_the_mean_size": 0.5, "mean_absolute_difference_in_changes_between_members_as_percent_of_their_mean_size": 11.0}, "r²SCAN-D4 against ωB97M-V": {"on_each_member's_sign": {"agree": 3, "disagree": 0}, "on_each_pair's_order": {"agree": 3, "disagree": 0}, "mean_difference": 0.0733, "mean_absolute_difference_as_percent_of_the_mean_size": 0.8, "mean_absolute_difference_in_changes_between_members_as_percent_of_their_mean_size": 12.2}, "B2GP-PLYP-D3(BJ) against ωB97M-V": {"on_each_member's_sign": {"agree": 3, "disagree": 0}, "on_each_pair's_order": {"agree": 3, "disagree": 0}, "mean_difference": -0.0167, "mean_absolute_difference_as_percent_of_the_mean_size": 0.4, "mean_absolute_difference_in_changes_between_members_as_percent_of_their_mean_size": 9.8}, "CCSD(T) against ωB97M-V": {"on_each_member's_sign": {"agree": 3, "disagree": 0}, "on_each_pair's_order": {"agree": 3, "disagree": 0}, "mean_difference": 0.0467, "mean_absolute_difference_as_percent_of_the_mean_size": 0.5, "mean_absolute_difference_in_changes_between_members_as_percent_of_their_mean_size": 2.4}}}, {"quantity": "the threshold at 0 K of dissociative attachment, with the electron on what remains, in eV", "methods_and_checks": ["A threshold is the least energy that an electron has to bring for the parts at rest, with no barrier or resonance calculated, and a negative one means that the step gives out energy. Single points in PySCF, in a triple-zeta basis with diffuse functions (quadruple zeta for CCSD(T)), on ωB97X-D3(BJ) structures, with a shared spin–orbit shift and, unless the value is vertical, zero-point energy. A member may never have been made. Each ion has the lowest form that any start reached. Other isomers weren't searched for, and may lie lower. Thresholds of attachment aren't checked against measurements."], "members": [{"member": "e⁻ + Ga(SiH3) → Ga⁻ + SiH3", "note": "One determinant may give only part of the spin–orbit lowering of the free Ga⁻, so thresholds that produce it may be too high.", "ωB97M-V": 2.09, "PBE0-D3(BJ)": 1.91, "r²SCAN-D4": 1.71, "B2GP-PLYP-D3(BJ)": 2.09, "CCSD(T)": 1.99}, {"member": "e⁻ + Ga(SiH3)2 → Ga(SiH3)⁻ + SiH3", "ωB97M-V": 0.85, "PBE0-D3(BJ)": 0.82, "r²SCAN-D4": 0.75, "B2GP-PLYP-D3(BJ)": 0.91, "CCSD(T)": 0.79}, {"member": "e⁻ + Ga(SiH3)3 → Ga(SiH3)2⁻ + SiH3", "ωB97M-V": 0.91, "PBE0-D3(BJ)": 0.9, "r²SCAN-D4": 0.83, "B2GP-PLYP-D3(BJ)": 1.01, "CCSD(T)": 0.91}], "agreement": {"margin": 0.05, "all methods": {"on_each_member's_sign": {"agree": 3, "disagree": 0}, "on_each_pair's_order": {"agree": 3, "disagree": 0}}, "PBE0-D3(BJ) against ωB97M-V": {"on_each_member's_sign": {"agree": 3, "disagree": 0}, "on_each_pair's_order": {"agree": 3, "disagree": 0}, "mean_difference": -0.0733, "mean_absolute_difference_as_percent_of_the_mean_size": 5.7, "mean_absolute_difference_in_changes_between_members_as_percent_of_their_mean_size": 13.7}, "r²SCAN-D4 against ωB97M-V": {"on_each_member's_sign": {"agree": 3, "disagree": 0}, "on_each_pair's_order": {"agree": 3, "disagree": 0}, "mean_difference": -0.187, "mean_absolute_difference_as_percent_of_the_mean_size": 14.5, "mean_absolute_difference_in_changes_between_members_as_percent_of_their_mean_size": 24.2}, "B2GP-PLYP-D3(BJ) against ωB97M-V": {"on_each_member's_sign": {"agree": 3, "disagree": 0}, "on_each_pair's_order": {"agree": 3, "disagree": 0}, "mean_difference": 0.0533, "mean_absolute_difference_as_percent_of_the_mean_size": 4.2, "mean_absolute_difference_in_changes_between_members_as_percent_of_their_mean_size": 8.1}, "CCSD(T) against ωB97M-V": {"on_each_member's_sign": {"agree": 3, "disagree": 0}, "on_each_pair's_order": {"agree": 3, "disagree": 0}, "mean_difference": -0.0533, "mean_absolute_difference_as_percent_of_the_mean_size": 4.2, "mean_absolute_difference_in_changes_between_members_as_percent_of_their_mean_size": 8.1}}}]}